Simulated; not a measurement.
{"formula": "BiNiO3", "space_group": "R3", "property": "surface energy and band edges", "of": {"face": "(1 0 -1 1)", "terminations": ["half a plane of O, with Bi at 0.21 Å beneath it as cut", "half a plane of O, with Ni at 0.70 Å, O at 1.17 Å and O at 1.64 Å beneath it as cut"]}, "method": {"name": "r²SCAN+U (U = 2.4 eV on Ni) on a slab, with HSE06 for the band edges that are marked so", "program": "dft"}, "notes": ["The cut leaves half of one plane on each side, and a face that ends in a whole plane can have very different values.", "The cut breaks 10.9 Bi–O (2.13 to 2.29 Å) and 10.9 Ni–O (2.03 to 2.13 Å) bonds per nm², for the two new faces together.", "The slab's two sides differ, so its energy and stress are their means, and any pair of numbers is in the order of the terminations.", "With a U, the d or f electrons at a face may have several states, and no other was sought.", "The slab is bare and stoichiometric. A learned potential (PET-OMat) chose its cut and starting positions, from which r²SCAN+U relaxed it, with its middle held.", "The values leave out spin–orbit coupling.", "The remaining notes are on the crystal's structure and ground state.", "In our tests on oxides of divalent Mn or Ni, the gap in r²SCAN with a U was mostly too narrow, by up to 1.8 eV.", "r²SCAN+U can choose the wrong magnetic order, or give one to a crystal that really has none."], "caution": "Some of these results are doubtful; see the notes after them.", "values": {"mean_surface_energy_J_per_m2": null, "ionisation_energy_eV": null, "electron_affinity_eV": null}, "structure": {"cell": {"a": 5.439, "c": 14.417}, "sites": [["Bi", "3a", 0, 0, 0], ["Bi", "3a", 0, 0, 0.4866], ["Ni", "3a", 0, 0, 0.205], ["Ni", "3a", 0, 0, 0.7015], ["O", "9b", 0.0343, 0.6861, 0.2758], ["O", "9b", 0.0787, 0.356, 0.7708]], "relaxed_in": "r²SCAN+U (U = 2.4 eV on Ni)", "starting_structure": "a calculated one from the Alexandria database", "slab": {"atoms": 100, "thickness_A": 22.4, "surface_cell": {"a": 5.44, "b": 10.11, "gamma": 90.0}}}, "ground_state": {"method": "r²SCAN+U", "program": "dft", "energy_above_hull_meV_per_atom": 37, "magnetic_order": "ferrimagnetic"}, "notes_on_the_results": {"notes": ["The slab, or the cell that it's set against, may not have kept the crystal's state of spins and orbitals, since the slab has under a quarter of that cell's gap. So its figures are unreliable, and none is given as a value.", "The remaining notes are on the crystal's structure and ground state.", "Its opposed Ni moments are equal, as in an antiferromagnet, and it counts as ferrimagnetic only because no symmetry relates their sites."], "on_the_method": {"known_error": "None applies, since it gives no value."}}, "run_times": {"this_property": ["The learned potential PET-OMat, first guess at the structure, which DFT may not use (10 atoms): 10 s on 4 vCPUs (AMD EPYC).", "The learned potential PET-OMat, screening and relaxations of candidate slabs, 3 runs (at most 96 atoms): from 84 s (1 face) to 4.3 min (14 faces) on 16 vCPUs (AMD EPYC), summing to 7.5 min.", "r²SCAN+U single point, 21 runs (spin-polarised): from 15 s (30 atoms, 16 k-points, cell with vacuum) to 18 min (100 atoms, 60 k-points, cell with vacuum) on 16 vCPUs (AMD EPYC), summing to 69 min.", "r²SCAN+U single point, 3 runs (10 atoms, spin-polarised): from 55 s (240 k-points) to 59 s (270 k-points) on 4 vCPUs (AMD EPYC), summing to 2.9 min.", "r²SCAN+U single point (100 atoms, 60 k-points, spin-polarised, cell with vacuum): 14 min on 32 vCPUs (AMD EPYC).", "r²SCAN+U relaxation in a fixed cell, 9 runs (spin-polarised, cell with vacuum): from 39 s (30 atoms, 49 k-points, 4 steps) to 15 min (100 atoms, 28 k-points, 8 steps) on 16 vCPUs (AMD EPYC), summing to 37 min.", "r²SCAN+U single point with band energies, 3 runs (spin-polarised, cell with vacuum): from 2.2 min (50 atoms, 100 k-points, bands at 14 k-points) to 21 min (100 atoms, 60 k-points, bands at 22 k-points) on 16 vCPUs (AMD EPYC), summing to 30 min.", "r²SCAN+U single point with band energies, 2 runs (10 atoms, bands at 1 k-point, spin-polarised): 11 s (4×4×4 k-mesh) and 23 s (196 k-points) on 4 vCPUs (AMD EPYC).", "HSE06 single point with band energies (10 atoms, 4×4×4 k-mesh, bands at 2 k-points, spin-polarised): 39 s on 16 vCPUs (AMD EPYC).", "HSE06 single point, 3 runs (spin-polarised, cell with vacuum): from 3.8 min (30 atoms, 16 k-points) to 13 min (60 atoms, 8 k-points) on 16 vCPUs (AMD EPYC), summing to 21 min.", "Together these used 52 vCPU-hours.", "These runs were for 5 cuts of its faces together."]}}